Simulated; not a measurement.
{"formula": "RbSnS4", "space_group": "P2_1/c", "property": "Bader charges", "method": {"name": "r²SCAN+rVV10, with Bader's analysis of the density", "program": "our DFT code", "known_error": "In our tests on over 100 crystals, our DFT code's and VASP's mean charges of an element differed by 0.01 e in the median, and by about 0.3 e at most, in perchlorates, where our DFT code's match a calculation with all the electrons."}, "notes": ["Sites are numbered by element in the order of the structure's list, and are given only where an element's atoms differ by 0.05 e or more.", "A Bader charge is not an oxidation state: in a salt it's usually smaller, and in an alloy it also counts how the atoms share the space.", "Our own script averages the atoms' charges, and gives any maximum of the density on a bond between two like atoms of a non-metal or metalloid to those atoms.", "The values leave out spin–orbit coupling.", "The remaining notes are on the crystal's structure and ground state.", "The gap in r²SCAN+rVV10 is typically 20 to 30% too narrow, by our tests."], "structure": {"cell": {"a": 9.762, "b": 10.014, "c": 14.787, "beta": 111.85}, "sites": [["Rb", "4e", 0.122, 0.2256, 0.0922], ["Rb", "4e", 0.353, 0.6319, 0.2044], ["Sn", "4e", 0.3098, 0.0002, 0.4046], ["Sn", "4e", 0.4892, 0.6747, 0.514], ["S", "4e", 0.0055, 0.6415, 0.6948], ["S", "4e", 0.0342, 0.6568, 0.2293], ["S", "4e", 0.048, 0.057, 0.4006], ["S", "4e", 0.2119, 0.567, 0.7216], ["S", "4e", 0.2471, 0.7252, 0.9614], ["S", "4e", 0.3445, 0.2298, 0.3357], ["S", "4e", 0.4133, 0.0364, 0.0812], ["S", "4e", 0.4368, 0.1028, 0.5752]], "relaxed_in": "r²SCAN+rVV10", "starting_structure": "a calculated one from the Materials Project"}, "values": {"mean_charges_e": {"Rb": 0.85, "Sn": 1.64, "S": -0.62}, "charges_of_unlike_sites_e": {"S1": -0.05, "S2": -0.08, "S3": -0.5, "S4": -0.48, "S5": -0.94, "S6": -0.95, "S7": -0.95, "S8": -1.02}, "mean_basin_volumes_Å3": {"Rb": 28.8, "Sn": 16.0, "S": 29.9}}, "ground_state": {"method": "r²SCAN+rVV10", "program": "our DFT code", "energy_above_hull_meV_per_atom": 0, "magnetic_order": "none"}, "run_times": {"this_property": ["Our DFT code, r²SCAN+rVV10 single point with Bader charges (48 atoms, 36 k-points): 67 s on 16 vCPUs (AMD EPYC)."]}}